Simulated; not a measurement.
{"formula": "Zr2Rh2BiAs", "space_group": "Pm", "property": "relaxed structure and formation energy", "method": {"name": "r²SCAN", "program": "dft", "known_error": "On compounds other than oxides and halides in our tests, it missed measured formation enthalpies by 0.06 eV per atom and volumes by 1.6% on average. Its competing phases and elements may have used any of our builds. Put on one zero, their energies agreed within 0.13 meV per atom in nine of ten, but about one magnetic run in fifty ended in another state."}, "notes": ["A learned potential took the relaxation's first steps, and DFT finished it. No distortion of lower symmetry was looked for, except any that an order of spins or orbitals brings, so the crystal may be unstable against one.", "The values with spin–orbit coupling rest on a further run, with no atom moved. All the others leave it out. In our tests on four compounds of Pb, formation energies lay 0.12 eV per atom below measured enthalpies on average without the coupling, and 0.03 below with it.", "The hull is built from a list of measured and predicted phases of these elements, in the same method. Most of those were relaxed by a learned potential and then loosely by DFT, which in a few left the potential's cell as it was.", "In our tests the cohesive energies of 22 transition metals missed by 0.4 eV per atom on average, and a compound carries its elements' errors in proportion.", "Without spin–orbit coupling, which lowers free atoms of Tl, Pb, Bi and Po, the cohesive energy is too high.", "A label such as Zr1 counts that element's sites, in the structure's order.", "Our list of phases has no other structure of this formula, so none was compared."], "caution": "Some of these results are doubtful; see the notes after them.", "values": {"formation_energy_eV_per_atom": -0.966, "energy_above_hull_meV_per_atom": 35, "cohesive_energy_eV_per_atom": 5.54, "band_gap_eV": 1.17, "gap_is_direct": false, "least_direct_gap_eV": 1.24, "density_g_per_cm3": 9.16, "volume_Å3_per_atom": 20.3, "magnetic_order": "none", "formation_energy_with_spin_orbit_eV_per_atom": -0.942, "band_gap_with_spin_orbit_eV": 1.11, "least_direct_gap_with_spin_orbit_eV": 1.17, "dimensions_of_bonding": 3, "is_polar": true, "nearest_neighbours_Å": {"Zr–Rh": 2.57, "Rh–As": 2.61, "Rh–Bi": 2.71}, "neighbours": {"Zr1": "4 Rh (1 at 2.66, 2 at 2.68 and 1 at 2.79 Å), 2 As at 3.07 Å and 4 Bi (1 at 3.13, 1 at 3.15 and 2 at 3.21 Å)", "Zr2": "4 Rh (1 at 2.59, 1 at 2.60 and 2 at 2.67 Å), 5 As (1 at 3.05, 2 at 3.09 and 2 at 3.11 Å) and 1 Bi at 3.18 Å", "Zr3": "4 Rh (3 at 2.65 and 1 at 2.73 Å), 2 Bi at 3.10 and 3.12 Å and 4 As (2 at 3.11 and 2 at 3.13 Å)", "Zr4": "4 Rh (1 at 2.63, 2 at 2.70 and 1 at 2.85 Å), 3 As (1 at 3.04 and 2 at 3.08 Å) and 3 Bi (2 at 3.18 and 1 at 3.22 Å)", "Zr5": "4 Rh (2 at 2.67, 1 at 2.68 and 1 at 2.96 Å), 3 As (1 at 3.03 and 2 at 3.07 Å) and 3 Bi (1 at 3.17 and 2 at 3.18 Å)", "Zr6": "4 Rh (1 at 2.67, 2 at 2.76 and 1 at 2.78 Å), 4 Bi (2 at 3.10 and 2 at 3.15 Å) and 2 As at 3.12 and 3.16 Å", "Zr7": "4 Rh (2 at 2.72 and 2 at 2.75 Å), 1 As at 3.05 Å and 5 Bi (2 at 3.13, 2 at 3.14 and 1 at 3.24 Å)", "Zr8": "4 Rh (1 at 2.57, 2 at 2.70 and 1 at 2.83 Å), 4 As (2 at 3.08, 1 at 3.09 and 1 at 3.12 Å) and 2 Bi at 3.14 Å", "Rh1, Rh2 and Rh8": "4 Zr at 2.57 to 2.73 Å, 3 As at 2.62 to 2.70 Å and 1 Bi at 2.77 to 2.81 Å", "Rh3, Rh6 and Rh7": "4 Zr at 2.63 to 2.83 Å, 2 As at 2.61 to 2.66 Å and 2 Bi at 2.76 to 2.78 Å", "Rh4": "4 Bi (1 at 2.71 and 3 at 2.73 Å) and 4 Zr (2 at 2.75, 1 at 2.79 and 1 at 2.85 Å)", "Rh5": "1 As at 2.62 Å, 4 Zr (1 at 2.67, 2 at 2.68 and 1 at 2.96 Å) and 3 Bi (2 at 2.74 and 1 at 2.76 Å)", "Bi1, Bi2, Bi3 and Bi4": "4 Rh at 2.71 to 2.81 Å and 6 Zr at 3.10 to 3.24 Å", "As1, As2, As3 and As4": "4 Rh at 2.61 to 2.70 Å and 6 Zr at 3.03 to 3.16 Å"}, "lowest_mixture_of_other_formulas": [{"formula": "ZrRhAs", "space_group": "Pnma", "share_of_atoms": 0.5, "formation_energy_eV_per_atom": -1.164, "structure_is_by_analogy": true}, {"formula": "ZrRhBi", "space_group": "F-43m", "share_of_atoms": 0.5, "formation_energy_eV_per_atom": -0.838, "structure_is_by_analogy": true}], "energy_above_that_mixture_meV_per_atom": 35}, "structure": {"cell": {"a": 10.814, "b": 4.41, "c": 10.842, "beta": 109.53}, "sites": [["Zr", "1a", 0, 0, 0], ["Zr", "1a", 0.2402, 0, 0.7539], ["Zr", "1a", 0.4913, 0, 0.5083], ["Zr", "1a", 0.7482, 0, 0.2711], ["Zr", "1b", 0.1204, 0.5, 0.3944], ["Zr", "1b", 0.373, 0.5, 0.1342], ["Zr", "1b", 0.6124, 0.5, 0.8761], ["Zr", "1b", 0.8742, 0.5, 0.6318], ["Rh", "1a", 0.0007, 0, 0.7545], ["Rh", "1a", 0.2414, 0, 0.5148], ["Rh", "1a", 0.504, 0, 0.2682], ["Rh", "1a", 0.744, 0, 0.0067], ["Rh", "1b", 0.1227, 0.5, 0.1222], ["Rh", "1b", 0.3607, 0.5, 0.8744], ["Rh", "1b", 0.6098, 0.5, 0.6241], ["Rh", "1b", 0.873, 0.5, 0.3948], ["Bi", "1a", 0.2439, 0, 0.2596], ["Bi", "1a", 0.4941, 0, 0.0092], ["Bi", "1a", 0.7444, 0, 0.755], ["Bi", "1b", 0.8719, 0.5, 0.1353], ["As", "1a", 0.9955, 0, 0.5107], ["As", "1b", 0.121, 0.5, 0.8798], ["As", "1b", 0.3673, 0.5, 0.6329], ["As", "1b", 0.6204, 0.5, 0.3866]], "relaxed_in": "r²SCAN", "before_relaxation": {"source": "a calculated one from the Open Quantum Materials Database", "space_group": "Pm", "cell": {"a": 10.883, "b": 4.438, "c": 10.911, "beta": 109.51}, "sites": [["Zr", "1a", 0, 0, 0], ["Zr", "1a", 0.2404, 0, 0.7541], ["Zr", "1a", 0.4913, 0, 0.5083], ["Zr", "1a", 0.7486, 0, 0.2717], ["Zr", "1b", 0.1206, 0.5, 0.3947], ["Zr", "1b", 0.3732, 0.5, 0.1345], ["Zr", "1b", 0.6121, 0.5, 0.8757], ["Zr", "1b", 0.8744, 0.5, 0.6324], ["Rh", "1a", 0.0008, 0, 0.7549], ["Rh", "1a", 0.2418, 0, 0.5151], ["Rh", "1a", 0.504, 0, 0.2684], ["Rh", "1a", 0.744, 0, 0.0069], ["Rh", "1b", 0.1226, 0.5, 0.1224], ["Rh", "1b", 0.3605, 0.5, 0.8744], ["Rh", "1b", 0.6101, 0.5, 0.6239], ["Rh", "1b", 0.8734, 0.5, 0.3951], ["Bi", "1a", 0.2437, 0, 0.2598], ["Bi", "1a", 0.4941, 0, 0.0094], ["Bi", "1a", 0.7445, 0, 0.7552], ["Bi", "1b", 0.8719, 0.5, 0.1357], ["As", "1a", 0.9957, 0, 0.511], ["As", "1b", 0.1208, 0.5, 0.8801], ["As", "1b", 0.3674, 0.5, 0.6328], ["As", "1b", 0.6207, 0.5, 0.3866]]}}, "notes_on_the_results": {"notes": ["Through its 1 to 5 As, each Zr shares faces with 0 to 2 Rh, edges with 0 to 8 Zr and 0 to 4 Rh, and corners with 5 to 12 Zr (Zr–As–Zr 90 to 180°) and 4 to 10 Rh. Through their 1 to 3 As, Rh1 to Rh3 and Rh5 to Rh8 each share a face with 0 to 1 Zr, edges with 0 to 3 Zr, and corners with 6 to 9 Zr and 3 to 9 Rh (Rh–As–Rh 107 to 113°). That count leaves out Bi.", "The formation energy is relative to ω-Zr (lower in r²SCAN than its usual form), fcc Rh, rhombohedral Bi and black As (not its usual form).", "No moments survive from a start with parallel spins.", "The band gap is indirect, from Γ to the zone-boundary point k = (0.5, 0, −0.5). The least direct gap lies at Γ. Here k is in the reciprocal axes of the conventional cell.", "Spin–orbit coupling narrows the gap in r²SCAN little, if at all. In our tests on such compounds of Pb, Bi or Po, that gap was typically 20 to 30% narrower than HSE06's, which may itself be too wide."]}, "run_times": {"relaxation_and_ground_state": ["The learned potential PET-MAD, first guess at the structure, which DFT may not use (24 atoms): 8 s on 4 vCPUs (Intel Xeon).", "r²SCAN single point, 2 runs (24 atoms): 10 s (24 k-points, spin-polarised) and 80 s (84 k-points) on 16 vCPUs.", "r²SCAN single point (24 atoms, 16 k-points): 17 s on 4 vCPUs (AMD EPYC).", "r²SCAN relaxation (24 atoms, 24 k-points, 5 steps): 27 s on 16 vCPUs (Intel Xeon).", "r²SCAN single point with band energies, 2 runs (24 atoms, 24 k-points): 20 s (bands at 57 k-points) and 25 s (bands at 22 k-points) on 16 vCPUs.", "r²SCAN+SOC single point with band energies (24 atoms, 16 k-points, bands at 13 k-points): 54 s on 16 vCPUs (Intel Xeon).", "Together these used 59 vCPU-minutes."]}}